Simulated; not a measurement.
{"formula": "Pt2HfGa", "space_group": "P6_3/mmc", "property": "plasma frequency and Fermi velocity", "method": {"name": "r²SCAN", "program": "The DFT code and BoltzTraP2 26.3.1", "known_error": "In our tests on 28 metals, its plasma frequencies missed the measured ones by 13% in the median and were mostly too high, most of all in the magnets Fe and FeSn, at 1.7 and 2.6 times the measured."}, "notes": ["BoltzTraP2 interpolated the bands from 135 irreducible k-points. The sums over the Fermi surface are at 300 K, without spin–orbit coupling. The plasma frequency is Drude's, unscreened. All electrons are taken to have one mean free path λ, which isn't calculated. Correlations that make electrons heavier are left out."], "structure": {"cell": {"a": 4.273, "c": 8.605}, "sites": [["Pt", "4f", "1/3", "2/3", 0.5884], ["Hf", "2c", "1/3", "2/3", 0.25], ["Ga", "2a", 0, 0, 0]], "relaxed_in": "r²SCAN", "starting_structure": "a calculated one from the Alexandria database"}, "values": {"plasma_frequency_eV": 4.4, "rms_fermi_velocity_1e5_m_per_s": 5.28, "resistivity_times_mean_free_path_1e-16_ohm_m2": 15.7, "lowest_plasma_frequency_eV": 2.64, "highest_plasma_frequency_eV": 5.05, "resistivity_times_mean_free_path_along_best_axis_1e-16_ohm_m2": 12.4, "resistivity_times_mean_free_path_along_worst_axis_1e-16_ohm_m2": 33.6}, "ground_state": {"method": "r²SCAN", "program": "dft", "energy_above_hull_meV_per_atom": 0, "magnetic_order": "none"}, "notes_on_the_results": {"notes": ["The plasma frequency is 5.05 eV in the ab plane and 2.64 along c, with a root mean square of 4.40. On their own k-mesh, these sums have 0.45 states per eV and atom at the Fermi level.", "The resistivity times λ is 12.4 × 10⁻¹⁶ Ω m² in the ab plane and 33.6 along c, with a harmonic mean of 15.7."]}, "run_times": {"this_property": ["r²SCAN single point with band energies, 2 runs (8 atoms, 405 k-points): 14 s (bands at 64 k-points) and 21 s (bands at 135 k-points) on 4 vCPUs (AMD EPYC).", "r²SCAN single point with band energies (8 atoms, 405 k-points, bands at 320 k-points): 13 s on 16 vCPUs (AMD EPYC).", "BoltzTraP2, band interpolation and Boltzmann transport, 2 runs (8 atoms, 4 bands): 10 s (64 irreducible k-points) and 11 s (135 irreducible k-points) on 4 vCPUs (AMD EPYC).", "Together these used 7.2 vCPU-minutes."]}}